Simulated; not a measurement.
{"formula": "Ca3Al2P4", "space_group": "C2/c", "property": "quasiparticle band gap", "method": {"name": "G₀W₀ from r²SCAN, without phonons or spin–orbit coupling", "program": "dft", "known_error": "In our tests on 44 semiconductors without heavy atoms, none an oxide, G₀W₀ from r²SCAN missed the measured band gap by 0.15 eV on average, and was more often too wide."}, "notes": ["The DFT code gives the quasiparticle levels, and our own scripts extrapolate them in plane waves and k-points and interpolate them onto a denser mesh of k-points."], "structure": {"cell": {"a": 12.631, "b": 9.821, "c": 6.46, "beta": 90.39}, "sites": [["Ca", "4e", 0, 0.0986, 0.25], ["Ca", "8f", 0.1206, 0.3708, 0.972], ["Al", "8f", 0.2037, 0.124, 0.5892], ["P", "8f", 0.1136, 0.3281, 0.4765], ["P", "8f", 0.1558, 0.0859, 0.9359]], "relaxed_in": "r²SCAN", "starting_structure": "a calculated one from the Materials Project"}, "values": {"band_gap_eV": 2.36, "gap_type": "direct", "valence_top_at": "Γ", "conduction_bottom_at": "Γ", "least_direct_gap_eV": 2.36, "numerical_error_eV": 0.06, "quasiparticle_weight_at_valence_top": 0.76, "quasiparticle_weight_at_conduction_bottom": 0.78, "gap_between_the_same_states_in_r²SCAN_eV": 1.55, "gap_between_the_same_states_with_bare_exchange_eV": 7.3}, "ground_state": {"method": "r²SCAN", "program": "dft", "energy_above_hull_meV_per_atom": 0, "band_gap_eV": 1.56, "magnetic_order": "none"}, "notes_on_the_results": {"notes": ["On 18 k-points, with the screening and the empty bands cut off at 100 eV, G₀W₀'s gap is an unconverged 2.30 eV. Extrapolating the mesh, from 9 and 18 points, changes that by +0.01 eV. Extrapolating the basis, by runs with harder PAW files and cutoffs of up to 260 eV on a coarser mesh, and by a remainder that is fitted to higher cutoffs in small cells, changes it by +0.05 eV. The numerical error is about ±0.06 eV, mostly from the basis."]}, "run_times": {"this_property": ["G₀W₀@r²SCAN quasiparticle energies with their ground state, 4 runs (18 atoms): from 14 s (2 k-points, 966 bands, 100 eV screening cutoff) to 60 s (2 k-points, 2,000 bands, 165 eV screening cutoff) on 4 vCPUs (AMD EPYC), summing to 2.2 min.", "G₀W₀@r²SCAN quasiparticle energies with their ground state, 2 runs (18 atoms): 62 s (18 k-points, 966 bands, 100 eV screening cutoff) and 2.5 min (2 k-points, 3,886 bands, 260 eV screening cutoff) on 16 vCPUs (Intel Xeon).", "r²SCAN single point with band energies (18 atoms, 24 k-points, bands at 6 k-points): 6 s on 4 vCPUs (AMD EPYC 9R45).", "Together these used 65 vCPU-minutes."]}}